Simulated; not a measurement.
{"formula": "Fe4Ir3Pd", "space_group": "Pmmm", "property": "orbital make-up of the electronic states", "method": {"name": "r²SCAN, with Löwdin's projections of the states", "program": "our DFT code", "known_error": "In our tests on 61 crystals, our DFT code and VASP agreed within 0.05 eV on a centre and 1 point on a share nine times in ten, but another choice of orbitals often changes a share by 10 to 60% of itself, and typically moves a centre by 0.1 eV, or by 0.3 for an early metal's d and 0.7 for a metal's p."}, "notes": ["Our DFT code projects the states on free atoms' orbitals, made orthogonal by Löwdin's method, and our own script averages over energy, so counts and shares are approximate.", "A shell's centre is the mean energy of the middle 80% of its filled states, over all its element's atoms, and its marks are the means around their 10% and 90% points. Its count includes its share of the bonds, so a formally empty shell has one too.", "Energies are from the Fermi level, and states are counted down to −12 eV. A shell may have gaps between its marks, so its centre is a mean and needn't be a level. Weight in a distant band can pull a mark far out, and the centre too.", "Densities of states are of both spins, and are converged to about 5%, except beside narrow peaks and in dips. Those at the Fermi level are averaged over about 0.1 eV, so beside a steep edge they take in its tail.", "The rest of the states lies in shells that aren't named, such as most elements' outer s, or in no orbital, as between the atoms. Most metals' empty p shells aren't projected on, so their neighbours' counts and shares take in part of that weight.", "These states are calculated without spin–orbit coupling, which would split Ir 5d.", "The remaining notes are on the crystal's structure and ground state.", "r²SCAN puts the magnetic metals Cr, Fe and Co too low in energy beside many of their compounds, so one that has been made can seem unstable, most of all where that element is among its competing phases.", "r²SCAN can give a metal moments that are too large, or that the real one lacks, and can choose the wrong order."], "structure": {"cell": {"a": 3.407, "b": 3.973, "c": 7.931}, "sites": [["Fe", "1a", 0, 0, 0], ["Fe", "1c", 0, 0, 0.5], ["Fe", "2r", 0, 0.5, 0.2448], ["Ir", "1f", 0.5, 0.5, 0], ["Ir", "2s", 0.5, 0, 0.2501], ["Pd", "1h", 0.5, 0.5, 0.5]], "relaxed_in": "r²SCAN", "starting_structure": "a calculated one from the Alexandria database"}, "values": {"filled_shells": {"Fe 3d": {"electrons_per_atom": 6.5, "centre_eV": -3.7, "lower_mark_eV": -5.7, "upper_mark_eV": -1.2}, "Ir 5d": {"electrons_per_atom": 8.1, "centre_eV": -3.29, "lower_mark_eV": -5.8, "upper_mark_eV": -1.0}, "Pd 4d": {"electrons_per_atom": 9.3, "centre_eV": -3.84, "lower_mark_eV": -5.8, "upper_mark_eV": -1.7}}, "states_at_the_fermi_level_per_eV_per_atom": 0.46, "mean_states_per_eV_per_atom_in_ranges_from_the_fermi_level": {"−1.5 to 0 eV": 0.88, "−0.3 to 0 eV": 0.47, "0 to 0.3 eV": 0.49, "0 to 1.5 eV": 1.12}, "shares_at_the_fermi_level_percent": {"Fe 3d": 48, "Ir 5d": 31, "Pd 4d": 5, "the rest": 15}, "states_at_the_fermi_level_per_eV_per_atom_of_its_element": {"Fe 3d": 0.44, "Ir 5d": 0.39, "Pd 4d": 0.2}}, "ground_state": {"method": "r²SCAN", "program": "our DFT code", "energy_above_hull_meV_per_atom": 28, "magnetic_order": "antiferromagnetic"}, "notes_on_the_results": {"notes": ["Within 1.5 eV of the Fermi level the density of states, per eV and atom and averaged over about 0.1 eV, is highest (2.11) at +1.40 eV. Within 1.5 eV of the Fermi level it is lowest (0.45) at −0.05 eV."]}, "run_times": {"this_property": ["Our DFT code, r²SCAN single point with density of states (16 atoms, 225 k-points, 1,530-point k-mesh for the density of states, spin-polarised): 56 s on 16 vCPUs (AMD EPYC)."]}}